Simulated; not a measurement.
{"formula": "La4N2S3", "space_group": "Pnnm", "property": "band gap under pressure", "method": {"name": "r²SCAN, from cells of slightly less and more volume with the shape and atoms relaxed, at 0 K", "program": "dft", "known_error": "In our tests of r²SCAN on nine mostly stiff crystals without moments, the gap's dE/d ln V was on average 1.0 eV from the measured one and its dE/dP 7 meV per GPa, though a soft crystal's error per GPa can be many times that."}, "notes": ["The remaining notes are on the crystal's structure and ground state.", "The gap in r²SCAN is typically 20 to 30% too narrow, by our tests."], "caution": "Some of these results are doubtful; see the notes after them.", "structure": {"cell": {"a": 6.719, "b": 15.664, "c": 4.087}, "sites": [["La", "4g", 0.2197, 0.4349, 0], ["La", "4g", 0.2713, 0.1555, 0], ["N", "4g", 0.1271, 0.5831, 0], ["S", "2a", 0, 0, 0], ["S", "4g", 0.2892, 0.7985, 0]], "relaxed_in": "r²SCAN", "starting_structure": "a calculated one from the Materials Project"}, "values": {"gap_slope_with_pressure_meV_per_GPa": null, "gap_slope_with_log_volume_eV": null, "least_direct_gap_slope_with_log_volume_eV": null, "hydrostatic_bulk_modulus_GPa": 43.9}, "ground_state": {"method": "r²SCAN", "program": "dft", "energy_above_hull_meV_per_atom": 0, "band_gap_eV": 1.42, "magnetic_order": "none"}, "notes_on_the_results": {"notes": ["With 2% less and more volume (steps of 0.02 in ln V), and the shape and atoms relaxed, the pressure changes by +0.86 and −0.89 GPa, which is a bulk modulus of 43.9 GPa. Each 1% of volume changes a by 1.06%, b by −0.07% and c by 0.01%.", "The r²SCAN gap changes by −14 meV when squeezed and by +5 meV when stretched. Those make no single slope. The squeezed side alone gives a dE/d ln V of 0.71 eV and the stretched side 0.26, and neither counts as a result.", "The least direct gap changes by −27 meV when squeezed and by −1 meV when stretched. Those make no single slope. The squeezed side alone gives a dE/d ln V of 1.33 eV and the stretched side −0.03, and neither counts as a result."]}, "run_times": {"this_property": ["r²SCAN relaxation in a fixed cell, 6 runs (18 atoms, 100 k-points): from 17 s (3 steps) to 33 s (6 steps) on 16 vCPUs (AMD EPYC), summing to 2.2 min.", "r²SCAN single point with band energies, 3 runs (18 atoms, 24 k-points, bands at 35 k-points): 8 to 13 s each on 16 vCPUs (AMD EPYC), summing to 31 s.", "Together these used 43 vCPU-minutes."]}}